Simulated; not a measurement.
{"formula": "Cs2ZrI5Br", "space_group": "I4mm", "property": "refractive index and optical absorption", "method": {"name": "r²SCAN+rVV10 by independent particles, moved to HSE06's gap, without excitons, local fields, phonons or spin–orbit coupling", "program": "dft", "known_error": "In our tests on 54 crystals with direct gaps over 1.2 eV, it missed the refractive index measured below the gap by 3% on average, while Abbe numbers were about a quarter too high, and absorption near the edge was often only half the measured."}, "notes": ["If p, d or f levels of I form a band edge, spin–orbit coupling mixes them, which can brighten a weak or forbidden transition, though not one that parity forbids.", "The onsets share the error of HSE06's gap. In our tests on 150 semiconductors to which it gave 1 to 4 eV, HSE06 missed the measured gap by 0.3 eV on average, and was up to about 1 eV too narrow in ionic ones.", "The remaining notes are on the crystal's structure and ground state.", "The gap of a halide in r²SCAN+rVV10 is typically 25 to 35% too narrow, by our tests.", "With spin–orbit coupling a gap in r²SCAN+rVV10 is usually too narrow, so it needn't be nearer the real one than the gap without."], "caution": "Some of these results are doubtful; see the notes after them.", "structure": {"cell": {"a": 8.182, "c": 11.343}, "sites": [["Cs", "4b", 0, 0.5, 0], ["Zr", "2a", 0, 0, 0.2454], ["I", "2a", 0, 0, 0.4982], ["I", "8c", 0.248, 0.248, 0.2503], ["Br", "2a", 0, 0, 0.0152]], "relaxed_in": "r²SCAN+rVV10", "starting_structure": "a calculated one from the Alexandria database"}, "values": {"refractive_index_at_long_wavelengths": 2.09, "electronic_permittivity": 4.39, "refractive_index_at_589_nm": 2.26, "refractive_index_at_589_nm_by_polarisation": {"across c": 2.28, "along c": 2.23}, "birefringence_at_long_wavelengths": 0.037, "birefringence_at_589_nm": 0.058, "abbe_number": null, "onset_of_direct_absorption_at_1_per_μm_eV": 2.72, "onset_above_band_gap_eV": 0.13, "onset_of_direct_absorption_at_10_per_μm_eV": 3.01, "direct_absorption_at_589_nm_per_μm": 0, "efficiency_of_an_ideal_solar_cell_0.5_μm_thick_by_direct_absorption_percent": 8.4}, "ground_state": {"method": "r²SCAN+rVV10", "program": "dft", "energy_above_hull_meV_per_atom": 5, "magnetic_order": "none"}, "notes_on_the_results": {"notes": ["Every transition is moved up by 0.59 eV, which makes the least direct gap 2.61 eV, as in HSE06. The band gap in HSE06 is 2.59 eV, and without phonons nothing is absorbed between the two.", "The transition across r²SCAN+rVV10's least direct gap, at Γ, is weak: its Kane energy 2|p|²/m is 0.13 eV, as a mean over polarisations (0.20 across c and 0.00 along c). That is summed over the 3 transitions within about 0.03 eV of the lowest. The first transition at that point whose mean Kane energy is 1 eV or more lies 0.39 eV higher.", "The polarisations' onsets lie close together: their spread, from where one reaches 1 per μm to where all do, is 0.03 eV.", "Up to 10 eV, the mean ε₂, smoothed by 0.1 eV, has peaks of 5.1 at 3.2 eV, 2.9 at 5.3 eV, 5.2 at 7.4 eV and 4.7 at 8.3 eV.", "The mean index rises by 0.2178 from 656 to 486 nm, for an Abbe number of 5.8, which doesn't count, since the crystal absorbs at or near those wavelengths.", "Sunlight (AM1.5G) offers 5.2 mA/cm² above the band gap of 2.59 eV, of which a film 500 nm thick on a mirror, with no reflection at its front, absorbs 4.0. With only the radiative loss of a perfect absorber with that gap, a film's efficiency would be 8.4%.", "Spin–orbit coupling, which is left out, narrows the least direct gap by 0.28 eV, and may move the onsets by as much."]}, "run_times": {"this_property": ["HSE06 single point with band energies (9 atoms, 3×3×3 k-mesh, bands at 5 k-points): 16 s on 16 vCPUs (AMD EPYC).", "r²SCAN+rVV10 single point with independent-particle optics (9 atoms, 75 k-points, 130 bands, k·p interpolation between the k-points): 88 s on 4 vCPUs (Intel Xeon).", "r²SCAN+rVV10 single point with independent-particle optics (9 atoms, 75 k-points, 1 k-point for the optics, 26 empty bands): 59 s on 4 vCPUs (Intel Xeon).", "Together these used 14 vCPU-minutes."]}}